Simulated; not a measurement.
{"formula": "Pt2In14Ga3O8F15", "space_group": "R-3", "property": "effective masses", "method": {"name": "r²SCAN without spin–orbit coupling or phonons, as the bare bands' conductivity masses, averaged over each edge's carriers at 300 K", "program": "The DFT code and BoltzTraP2 26.3.1"}, "notes": ["A carrier's mass is the harmonic mean over directions.", "The distance to the next band is the least at one k-point, among the states within 0.1 eV of the edge.", "Spin–orbit coupling on its heavy atoms can change the masses markedly.", "Values are capped at 50 mₑ. A heavier mass is only rough, and the interpolation's noise can make it far too light.", "Coordinates of k are in the reciprocal axes of the conventional cell.", "The remaining notes are on the crystal's structure and ground state.", "In our tests on compounds of Rh, Ir, Pd, Pt or Au with oxygen or a halogen, the gap in r²SCAN was typically 30 to 50% narrower than HSE06's, which may itself be too wide."], "caution": "Some of these results are doubtful; see the notes after them.", "values": {"electron_mass_mₑ": 0.58, "electron_masses_by_direction_mₑ": {"in the ab plane": 0.43, "along c": 1.8}, "electron_density_of_states_mass_mₑ": 1.3, "effective_density_of_conduction_states_at_300_K_per_cm3": 3.7e+19, "conduction_bottom_at": "zone-boundary point k = (0, 0.5, 1)", "distance_to_the_next_conduction_band_eV": 0.48, "hole_mass_mₑ": 7.3, "hole_masses_by_direction_mₑ": {"in the ab plane": 5.1, "along c": "over 50"}, "hole_density_of_states_mass_mₑ": 13, "effective_density_of_valence_states_at_300_K_per_cm3": 1.1e+21, "valence_top_at": "zone-boundary point k = (0, 0.5, 1)", "distance_to_the_next_valence_band_eV": 0.0}, "structure": {"cell": {"a": 7.112, "c": 45.682}, "sites": [["Pt", "6c", 0, 0, 0.1032], ["In", "6c", 0, 0, 0.3502], ["In", "18f", 0.0051, 0.4735, 0.4038], ["In", "18f", 0.0062, 0.5016, 0.1965], ["Ga", "3a", 0, 0, 0], ["Ga", "6c", 0, 0, 0.2001], ["O", "6c", 0, 0, 0.241], ["O", "18f", 0.0502, 0.5259, 0.8527], ["F", "3b", 0, 0, 0.5], ["F", "6c", 0, 0, 0.4457], ["F", "18f", 0.0143, 0.4786, 0.9479], ["F", "18f", 0.093, 0.6139, 0.643]], "relaxed_in": "r²SCAN", "starting_structure": "a calculated one from the Materials Project"}, "ground_state": {"method": "r²SCAN", "program": "dft", "energy_above_hull_meV_per_atom": 0, "magnetic_order": "none"}, "notes_on_the_results": {"notes": ["Holes, whose edge lies at the zone-boundary point k = (0, 0.5, 1): 5.11 mₑ in the ab plane and over 53 along c, with a harmonic mean of 7.31. Their density-of-states mass, with all bands and valleys, is 12.7 mₑ. At the edge's own wavevector, the next band lies 0.05 eV lower. Among the states within 0.1 eV of the edge, that vertical distance falls to zero.", "With spin–orbit coupling the valence top is at Γ, so the holes' masses may differ from these."], "on_the_method": {"known_error": "We have no test on bands as narrow as its holes', whose masses depend strongly on the functional, and whose real carriers often hop as small polarons."}}, "run_times": {"this_property": ["r²SCAN single point with band energies, 6 runs (42 atoms, 16 k-points): from 9 s (bands at 18 k-points) to 2.4 min (bands at 320 k-points) on 16 vCPUs (AMD EPYC), summing to 7.7 min.", "BoltzTraP2, band interpolation and Boltzmann transport (42 atoms, 6 bands, 407 irreducible k-points): 11 s on 4 vCPUs (AMD EPYC).", "Together these used 2.1 vCPU-hours."]}}